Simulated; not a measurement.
{"formula": "ZrCo5Si3", "space_group": "P6_3/m", "property": "electric field gradients and quadrupole couplings", "method": {"name": "r²SCAN", "program": "dft", "known_error": "In our tests on 74 crystals, none a known magnet or with a U, 83 quadrupole couplings lay typically 10% from the measured ones, but small ones can be far off, and in four salts with nearly degenerate d orbitals Fe's Mössbauer splittings were mostly 1.6 to 3 times too large."}, "notes": ["The gradients are for atoms at rest. Vzz is the tensor's principal value of largest size. A coupling is the size of eQVzz/h, for the isotope's tabulated quadrupole moment Q (Stone, IAEA, INDC(NDS)-0833, 2021). A site's number counts its element's sites in the structure's order.", "The gradients are those of the magnetic state, whose order, uneven filling of the orbitals or slight distortion can give a site a gradient or an asymmetry that the structure's symmetry forbids. Where it makes a site's atoms differ, the largest is given. An NQR line leaves out the hyperfine field of that order, which would split it.", "The remaining notes are on the crystal's structure and ground state.", "r²SCAN puts the magnetic metals Cr, Fe and Co too low in energy beside many of their compounds, so one that has been made can seem unstable, most of all where that element is among its competing phases.", "r²SCAN can give a metal moments that are too large, or that the real one lacks, and can choose the wrong order."], "caution": "Some of these results are doubtful; see the notes after them.", "structure": {"cell": {"a": 14.408, "c": 3.609}, "sites": [["Zr", "6h", 0.1001, 0.3938, 0.25], ["Co", "6h", 0.0272, 0.127, 0.25], ["Co", "6h", 0.0498, 0.7798, 0.25], ["Co", "6h", 0.2238, 0.6518, 0.25], ["Co", "6h", 0.4152, 0.1495, 0.25], ["Co", "6h", 0.5341, 0.0741, 0.25], ["Si", "6h", 0.0593, 0.6298, 0.25], ["Si", "6h", 0.2517, 0.1346, 0.25], ["Si", "6h", 0.5553, 0.318, 0.25]], "relaxed_in": "r²SCAN", "starting_structure": "a calculated one from the Materials Project"}, "values": {"sites": {"Zr": {"Vzz_1e21_V_per_m2": 4.56, "asymmetry": 0.2, "isotope": "91Zr", "quadrupole_coupling_size_MHz": 19.4, "highest_NQR_line_MHz": 5.77}, "Co1": {"Vzz_1e21_V_per_m2": 5.08, "asymmetry": 0.62, "Vzz_axis": "at right angles to c", "isotope": "59Co", "quadrupole_coupling_size_MHz": 51.6, "highest_NQR_line_MHz": 10.6}, "Co2": {"Vzz_1e21_V_per_m2": -2.14, "asymmetry": 0.19, "Vzz_axis": "at right angles to c", "isotope": "59Co", "quadrupole_coupling_size_MHz": 21.8, "highest_NQR_line_MHz": 4.65}, "Co3": {"Vzz_1e21_V_per_m2": 4.54, "asymmetry": 0.1, "Vzz_axis": "at right angles to c", "isotope": "59Co", "quadrupole_coupling_size_MHz": 46.1, "highest_NQR_line_MHz": 9.88}, "Co4": {"Vzz_1e21_V_per_m2": -1.75, "asymmetry": 0.57, "Vzz_axis": "at right angles to c", "isotope": "59Co", "quadrupole_coupling_size_MHz": 17.8, "highest_NQR_line_MHz": 3.68}, "Co5": {"Vzz_1e21_V_per_m2": -2.18, "asymmetry": 0.29, "Vzz_axis": "at right angles to c (towards a neighbouring Co)", "isotope": "59Co", "quadrupole_coupling_size_MHz": 22.2, "highest_NQR_line_MHz": 4.71}, "Si1": {"Vzz_1e21_V_per_m2": -0.58, "asymmetry": 0.31}, "Si2": {"Vzz_1e21_V_per_m2": -1.05, "asymmetry": 0.17}, "Si3": {"Vzz_1e21_V_per_m2": 3.31, "asymmetry": 0.11}}}, "ground_state": {"method": "r²SCAN", "program": "dft", "energy_above_hull_meV_per_atom": 9, "magnetic_order": "ferromagnetic", "kind_of_order_is_decided_in_this_method": false}, "notes_on_the_results": {"notes": ["By Löwdin's projections, Co1's d orbitals hold 7.83 electrons, and dxy + dx²−y² − (dxz + dyz)/2 − dz² is +0.06, with z along the axis of Vzz; Co3's d orbitals hold 8.03 electrons, and dxy + dx²−y² − (dxz + dyz)/2 − dz² is +0.10, with z along the axis of Vzz; Co5's d orbitals hold 8.00 electrons, and dxy + dx²−y² − (dxz + dyz)/2 − dz² is +0.01, with z along the axis of Vzz. These counts move charge from anions to cations, so they compare only between sites with like neighbours, and to about 0.03 electron. A positive imbalance makes Vzz more positive, but uneven p orbitals, which aren't counted, often outweigh it.", "At Zr, Si1, Si2 and Si3, a coarser mesh of k-points may change the gradient by up to a quarter, or by 0.04 × 10²¹ V/m² where it is small.", "The remaining notes are on the crystal's structure and ground state.", "The magnetic order is undecided, since the lowest states are too close to rank with confidence."]}, "run_times": {"this_property": ["r²SCAN single point with electric field gradients, 2 runs (54 atoms, spin-polarised): 3.9 min (108 k-points) and 5.9 min (224 k-points) on 16 vCPUs (AMD EPYC).", "r²SCAN single point (54 atoms, 224 k-points, spin-polarised): 10 min on 16 vCPUs (Intel Xeon).", "Together these used 5.3 vCPU-hours."]}}